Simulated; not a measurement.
{"formula": "Li3Nd3W2O12", "space_group": "Ia-3d", "property": "elastic stiffness", "method": {"name": "r²SCAN, from the stresses under strains of about 1% with the atoms relaxed, at 0 K", "program": "our DFT code", "known_error": "In our tests of r²SCAN on semiconductors and insulators without moments, the bulk modulus was typically 6% from the measured one (167 crystals), and the shear modulus 4%, mostly too high (57)."}, "notes": ["The constants are the independent ones, in Voigt's notation.", "The first three moduli are a polycrystal's, as Hill's means of Reuss's and Voigt's bounds, and they give the sound speeds and the Debye temperature. The hydrostatic bulk modulus is a single crystal's, in the limit of zero pressure. The minimum conductivity is Cahill's estimate of what vibrations alone would carry in the same solid fully disordered, at high temperature, and isn't the crystal's.", "An elastically stable crystal can still have unstable vibrations.", "With 4f held in the core, any softening from those electrons' order or their response to a strain is left out. In our tests on 19 such crystals of trivalent lanthanides, eight of them elements, the bulk modulus was typically 4% from the measured one.", "The values leave out spin–orbit coupling.", "The remaining notes are on the crystal's structure and ground state.", "Nd is calculated as trivalent, with its 4f electrons held in the core, so their moment and levels are left out. Its PAW file is pslibrary's, regenerated with an added f projector that was set by agreement with VASP.", "The gap in r²SCAN is usually too narrow, but the 4f levels that are left out, above all Pr's and Tb's, can really lie inside a wide gap, and make the real one narrower still.", "The ground state's values with spin–orbit coupling are our DFT code's without it, plus the changes that VASP finds in r²SCAN, since our DFT code can't add it with our PAW files that hold 4f electrons in the core."], "values": {"bulk_modulus_GPa": 135, "shear_modulus_GPa": 74.1, "young_modulus_GPa": 188, "poisson_ratio": 0.27, "elastically_stable": true, "elastic_constants_GPa": {"C11": 240, "C12": 82.7, "C44": 71.3}, "density_g_per_cm3": 6.91, "hydrostatic_bulk_modulus_GPa": 135, "bulk_modulus_bounds_GPa": [135, 135], "shear_modulus_bounds_GPa": [74.0, 74.1], "universal_anisotropy_index": 0.01, "bulk_over_shear_modulus": 1.82, "young_moduli_along_x_y_z_GPa": [197, 197, 197], "linear_compressibilities_along_x_y_z_per_TPa": [2.47, 2.47, 2.47], "longitudinal_sound_speed_km_per_s": 5.82, "transverse_sound_speed_km_per_s": 3.27, "mean_sound_speed_km_per_s": 3.64, "debye_temperature_K": 471, "minimum_lattice_thermal_conductivity_W_per_m_K": 1.3}, "structure": {"cell": {"a": 12.488}, "sites": [["Li", "24d", 0.375, 0, 0.25], ["Nd", "24c", 0.125, 0, 0.25], ["W", "16a", 0, 0, 0], ["O", "96h", 0.0289, 0.0513, 0.6427]], "relaxed_in": "r²SCAN", "starting_structure": "a calculated one from the Materials Project"}, "ground_state": {"method": "r²SCAN", "program": "our DFT code", "energy_above_hull_meV_per_atom": 0, "magnetic_order_without_4f_moments": "none"}, "run_times": {"this_property": ["Our DFT code, r²SCAN relaxation in a fixed cell for the elastic constants, 3 runs (80 atoms, 3×3×3 k-mesh): from 15 s (1 step) to 77 s (5 steps) on 16 vCPUs, summing to 2.6 min."]}}